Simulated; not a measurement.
{"fragment": "RuCp2", "formula": "RuC10H10", "covered_by": "(Cp)*, 3 in the cell, or 1.9 a nm²", "abbreviations": {"Cp": "cyclopentadienyl, C5H5"}, "face": "Ru(0001)", "about": "Part of a network of reactions for the thermal atomic layer deposition of Ru on itself. The slab was cut from the crystal at rev-vdW-DF2's lattice (a = 2.711, c = 4.276 Å), and is 6.4 Å thick, with its lowest 50% of atoms held. In rev-vdW-DF2's tests of this slab with Cl, CO and an adatom, a finer k-mesh than the energies' moved an energy of adsorption by up to 0.01 eV (0.5%), a wider cell (where the site was the same) by 0.01 eV (0.6%), and more held layers by 0.07 eV (3.3%), where the percentages are of those energies' mean size.", "method": "Plane-wave PAW DFT in our DFT code. rev-vdW-DF2 made the structures and vibrations, from starts that learned potentials proposed, and r²SCAN+rVV10, optB88-vdW and RPBE are single points on those structures. optB88-vdW is close kin to rev-vdW-DF2, so their agreement shows little. RPBE has no dispersion, so it binds large fragments too weakly, to the slab and to each other. A star marks what is adsorbed. Energies are electronic, with no zero-point energy unless they say so. PET-MAD ran with D3 dispersion. The slab is Ru100, with its lowest 50 atoms held, in a cell of 1.59 nm² by 27.5 Å, with a dipole correction. Its k-mesh is 2×2 shifted for structures and 3×3 shifted for energies, which are extrapolated from a Gaussian smearing of 0.2 eV. Each energy had a search for lower electronic states. rev-vdW-DF2's also tested for a magnet, and the other methods have spin only where it found one. In a bond or a structure the slab's atoms are marked (s) and the layer's (l), and z is from the slab's highest atom under the layer alone. Atoms count as bonded within 1.22 times the sum of their covalent radii plus 0.1 Å, and hollows of different stacking aren't told apart. Wavenumbers are with the slab held still, so by the reduced mass the stretch of a bond to one of its atoms is too low, by up to about half where that atom is much the lighter. The layer is held still too, so the stretch of a heavy atom's bond to one of its light atoms can be several times too low. The layer's copies are spectators, and whatever the equation names is added to them. Every structure has that same count, which stay whole on the slab but are arranged anew, and its energy is taken against the layer alone, as its own search arranged it, which needn't be the lowest way. What is added can squeeze the spectators into the rest of a small cell, which can cost more than on a wide face at this coverage. Only a metal atom that is added, bare or in a complex, may bond to spectators, and not if one of its ligands is their like. Any other bond to one counts as another species, and so as another step. Whether such a layer would form, or last at a process's temperature, isn't tested here.", "the_layer_alone_in_rev-vdW-DF2": {"copies_by_their_bonds": {"C to 1 Ru (×5)": 3}}, "known_errors": ["Against 9 binding energies of H, O and small molecules on Ru, Rh and Ir, derived from measurements, the mean absolute error was 0.33 eV (29% of the mean size) in rev-vdW-DF2, 0.49 (43%) in r²SCAN+rVV10, 0.33 (29%) in optB88-vdW and 0.29 (25%) in RPBE. In rev-vdW-DF2, all of them were too strong. RPBE's error is mostly that of NH₃ and two alkanes, which it binds too weakly or not at all. In rev-vdW-DF2, 7 differences between them of over 0.2 eV (0.61 on average) were 25% off, and 100% had the right sign. So rev-vdW-DF2 missed our pass mark (0.2 eV and 25%, with differences under 50% off and 85% right in sign). Trends between faces are barely tested. No measured case had a halogen, a precursor or a large ligand, or was on Mo or a compound.", "In all 26 whole reactions that were checked against tabulated enthalpies (of metal halides, carbonyls and RuO₄), all four methods put the way from the gaseous precursor to the film too far uphill, by a mean 1.6 to 1.9 eV a molecule (47% to 57% of the mean size). Their spread doesn't show this error, and how it's shared among the steps is unknown.", "That check is of clean faces. Among spectators only two values were checked, water's binding among O on Ru and CO's barrier to burning among O on Rh (with 0.44 of a layer, against the measured 0.5), and the mean absolute error was 0.18 eV (20% of the mean size) in rev-vdW-DF2, 0.33 (37%) in r²SCAN+rVV10, 0.18 (21%) in optB88-vdW and 0.27 (30%) in RPBE. These are too few for a pass.", "A lower arrangement may exist. A fragment that is no step's reactant has seldom had such a start.", "Of 161 random states and tops on covered faces, a search twice as long from another seed found one lower by over 0.1 eV for 29 (18%), by 1.12 eV at most, and only a higher one for 25. It found one for 1 of the 2 that had none.", "In 14 random cases with no spin in the narrower cells, VASP's r²SCAN+rVV10 gave the saddles' heights over their two ends within 0.008 eV of this program's on average (1.0% of their mean size), and 0.04 eV at worst."], "search": "The learned potential PET-MAD relaxed 56 starts, and then 48 changes to the lowest. The starts brought the free molecule down onto the layer or into a hole in it, or took its poses from the clean face, so a lower form may lie behind a barrier. Another learned potential relaxed the lowest again. DFT relaxed 5 of the proposed structures.", "reaction": "RuCp2(g) → RuCp2*", "its_energy_eV": {"covered": {"rev-vdW-DF2": -0.61, "optB88-vdW": -0.79, "signs": "differ, but only by RPBE's"}, "clean": {"rev-vdW-DF2": -1.12, "r²SCAN+rVV10": -1.43, "optB88-vdW": -1.06, "RPBE": 0.53}}, "rise_from_the_clean_face_eV": {"rev-vdW-DF2": 0.51, "optB88-vdW": 0.27, "signs": "differ, but only by RPBE's"}, "in_rev-vdW-DF2": {"bonded": "it lies clear of the slab", "bonded_on_the_clean_face": "C to 1 Ru (×3)", "bonds_to_the_slab_Å": "none, and the nearest contact is 3.06 Å", "own_bonds_Å": {"Ru1–C2": 2.19, "Ru1–C4": 2.19, "C2–C4": 1.43, "Ru1–C6": 2.19, "C4–C6": 1.44, "Ru1–C8": 2.18, "C6–C8": 1.43, "Ru1–C10": 2.18, "C2–C10": 1.44, "C8–C10": 1.43, "Ru1–C12": 2.18, "Ru1–C14": 2.19, "C12–C14": 1.43, "Ru1–C16": 2.19, "C14–C16": 1.43, "Ru1–C18": 2.19, "C16–C18": 1.43, "Ru1–C20": 2.19, "C12–C20": 1.43, "C18–C20": 1.43}, "bader_charge_e": -0.01, "bader_charges_e": {"Ru1": 0.61, "C2": -0.1, "C4": -0.12, "C6": -0.13, "C8": -0.11, "C10": -0.1, "C12": -0.1, "C14": -0.1, "C16": -0.11, "C18": -0.11, "C20": -0.1}, "work_function_eV": {"the_layer_alone": 3.97, "with_it": 3.84}, "wavenumbers_cm-1": "25 29 38 46 59 68 78 152 158 328 381 384 386 441 442 572 575 588 589 785 789 792 793 796 801 820 823 824 826 862 865 871 874 980 983 991 993 1033 1034 1041 1043 1096 1099 1236 1237 1332 1333 1352 1353 1391 1394 1396 1397 3077 3108 3124 3126 3130 3134 3140 3143 3145 3152", "to_the_nearest_spectators_Å": ["H17–H(l) 2.31", "C6–H(l) 2.68", "Ru1–H(l) 3.32"], "structure_Å": "Ru1 0.00 0.00 5.39; C2 0.03 -2.16 5.07; H3 -0.66 -2.86 5.54; C4 -0.16 -1.51 3.81; H5 -1.00 -1.65 3.13; C6 0.99 -0.68 3.56; H7 1.16 -0.10 2.66; C8 1.89 -0.83 4.67; H9 2.85 -0.34 4.78; C10 1.30 -1.74 5.60; H11 1.73 -2.07 6.54; C12 -0.43 0.88 7.34; H13 -0.11 0.45 8.29; C14 0.30 1.82 6.55; H15 1.28 2.24 6.80; C16 -0.48 2.14 5.40; H17 -0.21 2.84 4.61; C18 -1.70 1.38 5.47; H19 -2.51 1.40 4.74; C20 -1.67 0.60 6.67; H21 -2.44 -0.07 7.02; H(l) 0.68 2.16 2.59; H(l) 1.63 -3.00 2.39; H(l) -1.01 0.85 2.34"}, "notes": ["RuCp2* is bound differently on the clean face (C to 1 Ru (×3)), so the two faces' values are of unlike states."], "run_times": ["a search for a fragment's layers with the learned potential PET-MAD (180 atoms): 3,117 s on 16 vCPUs (AMD EPYC).", "anneals by molecular dynamics, and relaxations with a learned potential, and not DFT (130 atoms): 112 s on one shared H100.", "relaxations with a learned potential, and not DFT, 2 runs (130 to 151 atoms): 1 to 4 s each on one shared H100.", "rev-vdW-DF2 relaxation of a slab in our DFT code, 9 runs (130 to 151 atoms): 353 to 2,667 s each on 16 vCPUs (AMD EPYC, Intel Xeon).", "rev-vdW-DF2 single point on a slab in our DFT code, with a search for lower electronic states, 5 runs (130 to 151 atoms): 64 to 3,243 s each on 16 vCPUs (AMD EPYC, Intel Xeon).", "a search for a fragment's poses with the learned potential PET-MAD (121 atoms): 428 s on 16 vCPUs (AMD EPYC).", "a search for a fragment's poses among spectators with the learned potential PET-MAD (151 atoms): 937 s on 16 vCPUs (Intel Xeon).", "r²SCAN+rVV10 single point on a slab in our DFT code, with a search for lower electronic states, 2 runs (130 to 151 atoms): 387 to 503 s each on 16 vCPUs (AMD EPYC).", "optB88-vdW single point on a slab in our DFT code, with a search for lower electronic states, 2 runs (130 to 151 atoms): 130 to 190 s each on 16 vCPUs (AMD EPYC, Intel Xeon).", "RPBE single point on a slab in our DFT code, with a search for lower electronic states, 2 runs (130 to 151 atoms): 87 to 129 s each on 16 vCPUs (AMD EPYC).", "rev-vdW-DF2 force constants of an adsorbate by finite differences in our DFT code, 4 runs (151 atoms): 1,244 to 4,067 s each on 16 vCPUs (AMD EPYC, Intel Xeon)."]}